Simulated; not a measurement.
{"series": "cyclo[C(CH3)(SiCl2)CHCHCHCH]* → cyclo[C(CH3)(SiCl)CHCHCHCH]* + Cl*, on the clean faces of conductors", "what_changes": "the face", "about": "These values are gathered from the members' own records, and the series may have further members that aren't given here. A pair of members is compared in the methods that have both. The methods disagree on it if two put it in opposite orders, each by more than any stated margin, and it's otherwise too close to tell if one is within that margin. Signs are counted likewise. A percentage is null where the mean size is within the margin. Agreement between methods doesn't show that they're right.", "quantities": [{"quantity": "the reaction's energy, in eV", "methods_and_checks": ["Plane-wave PAW DFT. rev-vdW-DF2 made the structures and vibrations, from starts that learned potentials proposed, and r²SCAN+rVV10, optB88-vdW and RPBE are single points on those structures. optB88-vdW is close kin to rev-vdW-DF2, so their agreement shows little, and RPBE has no dispersion, so it binds large fragments too weakly. A star marks what is adsorbed. Each fragment is alone in its cell on a clean face, where a film that grows is crowded and rough. Energies are electronic, with no zero-point energy unless they say so. Against 9 binding energies of H, O and small molecules on Ru, Rh and Ir, derived from measurements, the mean absolute error was 0.33 eV (29% of the mean size) in rev-vdW-DF2, 0.49 (43%) in r²SCAN+rVV10, 0.33 (29%) in optB88-vdW and 0.29 (25%) in RPBE. In rev-vdW-DF2, all of them were too strong. RPBE's error is mostly that of NH₃ and two alkanes, which it binds too weakly or not at all. In rev-vdW-DF2, 7 differences between them of over 0.2 eV (0.61 on average) were 25% off, and 100% had the right sign. So rev-vdW-DF2 missed our pass mark (0.2 eV and 25%, with differences under 50% off and 85% right in sign). Trends between faces are barely tested. No measured case had a halogen, a precursor or a large ligand, or was on Mo or a compound."], "members": [{"member": "HfSi(210)", "rev-vdW-DF2": -0.47, "r²SCAN+rVV10": -0.52, "optB88-vdW": -0.59, "RPBE": -0.9}, {"member": "PtSi(011)", "note": "cyclo[C(CH3)(SiCl)CHCHCHCH]* moves an atom of the slab by 0.77 Å, so it doesn't simply lie on the face as that was cut.", "rev-vdW-DF2": -0.07, "r²SCAN+rVV10": -0.16, "optB88-vdW": -0.05, "RPBE": -0.32}, {"member": "ScSi(010)", "rev-vdW-DF2": 0.18, "r²SCAN+rVV10": 0.18, "optB88-vdW": 0.2, "RPBE": 0.36}, {"member": "ZrSi₂(021)", "rev-vdW-DF2": -0.6, "r²SCAN+rVV10": -0.54, "optB88-vdW": -0.52, "RPBE": -0.63}], "agreement": {"margin": 0.05, "all methods but RPBE": {"on_each_member's_sign": {"agree": 3, "disagree": 0, "too_close_to_tell": 1}, "on_each_pair's_order": {"agree": 5, "disagree": 1}}, "all methods": {"on_each_member's_sign": {"agree": 3, "disagree": 0, "too_close_to_tell": 1}, "on_each_pair's_order": {"agree": 5, "disagree": 1}}, "r²SCAN+rVV10 against rev-vdW-DF2": {"on_each_member's_sign": {"agree": 4, "disagree": 0}, "on_each_pair's_order": {"agree": 5, "disagree": 0, "too_close_to_tell": 1}, "mean_difference": -0.02, "mean_absolute_difference_as_percent_of_the_mean_size": 15.2, "mean_absolute_difference_in_changes_between_members_as_percent_of_their_mean_size": 18.2}, "optB88-vdW against rev-vdW-DF2": {"on_each_member's_sign": {"agree": 3, "disagree": 0, "too_close_to_tell": 1}, "on_each_pair's_order": {"agree": 5, "disagree": 1}, "mean_difference": 0.0, "mean_absolute_difference_as_percent_of_the_mean_size": 18.2, "mean_absolute_difference_in_changes_between_members_as_percent_of_their_mean_size": 21.9}, "RPBE against rev-vdW-DF2": {"on_each_member's_sign": {"agree": 4, "disagree": 0}, "on_each_pair's_order": {"agree": 5, "disagree": 1}, "mean_difference": -0.133, "mean_absolute_difference_as_percent_of_the_mean_size": 67.4, "mean_absolute_difference_in_changes_between_members_as_percent_of_their_mean_size": 74.8}}}, {"quantity": "the barrier, as the rise from the reactants to the highest of them, the top and the products, in eV", "methods_and_checks": ["Plane-wave PAW DFT. rev-vdW-DF2 made the structures and vibrations, from starts that learned potentials proposed, and r²SCAN+rVV10, optB88-vdW and RPBE are single points on those structures. optB88-vdW is close kin to rev-vdW-DF2, so their agreement shows little, and RPBE has no dispersion, so it binds large fragments too weakly. A star marks what is adsorbed. Each fragment is alone in its cell on a clean face, where a film that grows is crowded and rough. Energies are electronic, with no zero-point energy unless they say so. Against 15 barriers of small molecules on Ru, Rh, Ir and NiAl, derived from measurements (three are those of functionals that match molecular beams, one of them RPBE), the mean absolute error was 0.41 eV (46% of the mean size) in rev-vdW-DF2, 0.50 (55%) in r²SCAN+rVV10, 0.35 (39%) in optB88-vdW and 0.16 (18%) in RPBE. On average rev-vdW-DF2 put the 7 from the gas 0.56 eV (77%) too low, the 5 splittings on the surface 0.29 eV (31%) too low and the 3 recombinations 0.28 eV (22%) too high. In rev-vdW-DF2, 29 differences between them of over 0.2 eV (0.87 on average) were 58% off, and 86% had the right sign. So rev-vdW-DF2 missed our pass mark (0.2 eV and 25%, with differences under 50% off and 85% right in sign). RPBE met it. Trends between faces are barely tested. No measured case had a halogen, a precursor or a large ligand, or was on Mo or a silicide."], "members": [{"member": "HfSi(210)", "rev-vdW-DF2": 0.04, "r²SCAN+rVV10": 0.1, "optB88-vdW": 0.0, "RPBE": 0.0}, {"member": "PtSi(011)", "note": "cyclo[C(CH3)(SiCl)CHCHCHCH]* moves an atom of the slab by 0.77 Å, so it doesn't simply lie on the face as that was cut.", "rev-vdW-DF2": 0.52, "r²SCAN+rVV10": 0.52, "optB88-vdW": 0.54, "RPBE": 0.26}, {"member": "ScSi(010)", "note": "The saddle's mode hardly changes the reacting Si–Cl distance, so it's mainly another motion, such as a turn, a slide or an approach to the slab. Further bonds part past its top.", "rev-vdW-DF2": 0.18, "r²SCAN+rVV10": 0.18, "optB88-vdW": 0.2, "RPBE": 0.36}, {"member": "ZrSi₂(021)", "rev-vdW-DF2": 0.3, "r²SCAN+rVV10": 0.51, "optB88-vdW": 0.38, "RPBE": 0.59}], "agreement": {"margin": 0.05, "all methods but RPBE": {"on_each_member's_sign": {"agree": 3, "disagree": 0, "too_close_to_tell": 1}, "on_each_pair's_order": {"agree": 5, "disagree": 0, "too_close_to_tell": 1}}, "all methods": {"on_each_member's_sign": {"agree": 3, "disagree": 0, "too_close_to_tell": 1}, "on_each_pair's_order": {"agree": 4, "disagree": 2}}, "r²SCAN+rVV10 against rev-vdW-DF2": {"on_each_member's_sign": {"agree": 3, "disagree": 0, "too_close_to_tell": 1}, "on_each_pair's_order": {"agree": 5, "disagree": 0, "too_close_to_tell": 1}, "mean_difference": 0.0675, "mean_absolute_difference_as_percent_of_the_mean_size": 26.0, "mean_absolute_difference_in_changes_between_members_as_percent_of_their_mean_size": 44.2}, "optB88-vdW against rev-vdW-DF2": {"on_each_member's_sign": {"agree": 3, "disagree": 0, "too_close_to_tell": 1}, "on_each_pair's_order": {"agree": 6, "disagree": 0}, "mean_difference": 0.02, "mean_absolute_difference_as_percent_of_the_mean_size": 15.4, "mean_absolute_difference_in_changes_between_members_as_percent_of_their_mean_size": 23.1}, "RPBE against rev-vdW-DF2": {"on_each_member's_sign": {"agree": 3, "disagree": 0, "too_close_to_tell": 1}, "on_each_pair's_order": {"agree": 4, "disagree": 2}, "mean_difference": 0.0425, "mean_absolute_difference_as_percent_of_the_mean_size": 74.0, "mean_absolute_difference_in_changes_between_members_as_percent_of_their_mean_size": 119.9}}}]}